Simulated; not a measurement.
{"formula": "ZnMn2Se4", "space_group": "Fd-3m", "property": "surface energy and work function", "of": {"face": "(1 1 0)", "terminations": ["Se, with Mn at 0.12 Å beneath it as cut", "ZnMnSe2, with Se at 1.77 Å beneath it as cut"]}, "method": {"name": "r²SCAN on a slab", "program": "dft", "known_error": "In our r²SCAN tests on four faces of Fe and Ni, work functions were 0.25 to 1.0 eV too low, and Fe's mean surface energy matched measurement; other magnets' are untested."}, "notes": ["The slab was started in the crystal's magnetic order, and no other was tried at the face.", "The surface stress is rough: in our test on one face of a metal, it went from 0.8 to 1.9 N/m with the mesh and the thickness.", "The moments are sizes, for each element's outermost atoms, however deep those lie. Each is within a sphere whose radius is about 0.4 of its atom's shortest bond, so a change in that bond at the face changes the value by that alone.", "The cut breaks 10.0 Mn–Se (2.58 Å) and 2.5 Zn–Se (2.45 Å) bonds per nm², for the two new faces together.", "The slab's two sides differ, so its energy and stress are their means, and any pair of numbers is in the order of the terminations.", "The slab is bare and stoichiometric. A learned potential (PET-OMat) chose its cut and starting positions, from which r²SCAN relaxed it, with its middle held. A reconstruction may have been missed, and no other thickness was tried.", "The remaining notes are on the crystal's structure and ground state.", "Without a U, r²SCAN can turn an insulating sulfide or selenide with moments into a metal, as r²SCAN did GaV₄S₈ in our tests, though most such metals had no gap in HSE06 either.", "r²SCAN can give a metal moments that are too large, or that the real one lacks, and can choose the wrong order."], "caution": "The crystal's structure or ground state is in some doubt; see the notes after the results.", "values": {"mean_surface_energy_J_per_m2": 0.53, "work_function_eV": [5.38, 5.34], "mean_tensile_surface_stress_averaged_over_directions_N_per_m": 0.2, "outer_atoms_move_out_from_slab_middle_A": [{"Se": 0.11}, {"Zn": -0.67, "Mn": -0.29, "Se": 0.17}], "moment_within_spheres_of_topmost_atoms_μB": [{"Mn": 3.73}, {"Mn": 4.14}], "their_moment_within_spheres_in_the_crystal_μB": [{"Mn": 3.97}, {"Mn": 3.97}]}, "structure": {"origin_choice": 2, "cell": {"a": 10.656}, "sites": [["Zn", "8a", 0.125, 0.125, 0.125], ["Mn", "16d", 0.5, 0.5, 0.5], ["Se", "32e", 0.2578, 0.2578, 0.2578]], "relaxed_in": "r²SCAN", "starting_structure": "a calculated one from the Materials Project", "slab": {"atoms": 42, "thickness_A": 11.3, "surface_cell": {"a": 7.53, "b": 10.66, "gamma": 90.0}}}, "ground_state": {"method": "r²SCAN", "program": "dft", "energy_above_hull_meV_per_atom": 33, "magnetic_order": "ferromagnetic"}, "notes_on_the_results": {"notes": ["Another cut of this face gives 0.62 J/m², as the mean of its two sides.", "The remaining notes are on the crystal's structure and ground state.", "The Mn ions lie on a symmetry axis and, by a rough count from the net moment, may have their d level partly filled, and no run started from a Jahn–Teller distortion that alternates from ion to ion. So r²SCAN could have missed a gap that needs such a distortion, or an order of the orbitals or charges."]}, "run_times": {"this_property": ["The learned potential PET-OMat, first guess at the structure, which DFT may not use (14 atoms): 8 s on 4 vCPUs (AMD EPYC).", "The learned potential PET-OMat, screening and relaxations of candidate slabs, 3 runs (at most 96 atoms): from 94 s (1 face) to 4.0 min (7 faces) on 16 vCPUs (AMD EPYC), summing to 7.5 min.", "r²SCAN relaxation in a fixed cell (28 atoms, 25 k-points, spin-polarised, cell with vacuum, 6 steps): 3.7 min on 4 vCPUs (Intel Xeon 6975P-C).", "r²SCAN relaxation in a fixed cell, 2 runs (56 atoms, 15 k-points, spin-polarised, cell with vacuum): 1.9 min (4 steps) and 2.2 min (5 steps) on 16 vCPUs (AMD EPYC).", "r²SCAN relaxation in a fixed cell (42 atoms, 20 k-points, spin-polarised, cell with vacuum, 4 steps): 7 s on one H100 GPU.", "r²SCAN single point, 3 runs (spin-polarised): from 2.5 min (14 atoms, 864 k-points) to 8.5 min (28 atoms, 64 k-points, cell with vacuum) on 4 vCPUs, summing to 14 min.", "r²SCAN single point, 3 runs (spin-polarised): from 2.2 min (56 atoms, 40 k-points, cell with vacuum) to 3.7 min (56 atoms, 32 k-points, cell with vacuum) on 16 vCPUs (AMD EPYC), summing to 8.9 min.", "r²SCAN single point, 2 runs (spin-polarised): 8 s (42 atoms, 48 k-points, cell with vacuum) and 11 s (28 atoms, 416 k-points) on one H100 GPU.", "r²SCAN relaxation in a fixed cell, 2 runs (spin-polarised, cell with vacuum): 56 s (28 atoms, 25 k-points, 6 steps) and 3.0 min (42 atoms, 20 k-points, 4 steps) on 16 vCPUs (AMD EPYC).", "r²SCAN single point, 3 runs (spin-polarised): from 46 s (14 atoms, 704 k-points) to 4.0 min (42 atoms, 48 k-points, cell with vacuum) on 16 vCPUs (AMD EPYC), summing to 5.8 min.", "Together these used 9.3 vCPU-hours and 27 s of an H100.", "These runs were for 6 cuts of its faces together."]}}